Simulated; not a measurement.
{"formula": "Bi3AuO6", "space_group": "P2/m", "property": "dielectric response", "method": {"name": "r²SCAN perturbation theory, at 0 K", "program": "dft", "known_error": "In our tests of r²SCAN on salts of Pb or Bi, without spin–orbit coupling, the static permittivity was typically 17% from the measured one and up to 68% (12 crystals), and no electronic permittivity under 10 was compared with a measurement."}, "notes": ["The indices and the reflectance, at normal incidence, hold well below the gap and above the vibrations, and the polarisability is by Clausius and Mossotti's relation. A single permittivity is a mean over directions, and the single index and the reflectance follow from the mean electronic permittivity. The principal indices are listed lowest first, and the birefringence is their spread.", "Tensors have x along a and y in the plane of a and b, and a Born tensor is that of the atom at its site's listed position, with a row for each direction of the field. An element's sites are numbered in the structure's order.", "The listed frequencies are harmonic, at Γ and transverse, with each degenerate set given once. Stability away from Γ wasn't calculated.", "The remaining notes are on the crystal's structure and ground state.", "In our tests on compounds of Rh, Ir, Pd, Pt or Au with oxygen or a halogen, the gap in r²SCAN was typically 30 to 50% narrower than HSE06's, which may itself be too wide."], "caution": "Some of these results are doubtful; see the notes after them.", "structure": {"cell": {"a": 3.981, "b": 5.66, "c": 6.98, "beta": 100.2}, "sites": [["Bi", "1a", 0, 0, 0], ["Bi", "2n", 0.3904, 0.5, 0.7389], ["Au", "1c", 0, 0, 0.5], ["O", "2j", 0.5, 0.2674, 0], ["O", "4o", 0.0679, 0.2424, 0.3016]], "relaxed_in": "r²SCAN", "starting_structure": "a calculated one, made by putting other elements into a structure from the Materials Project or the Crystallography Open Database and relaxing it with the learned potential PET-OMat"}, "values": {"static_permittivity": 49.2, "electronic_permittivity": 6.37, "ionic_permittivity": 42.9, "refractive_index": 2.52, "principal_refractive_indices": [2.378, 2.593, 2.597], "birefringence": 0.22, "reflectance_below_the_gap": 0.187, "electronic_polarisability_Å3_per_formula_unit": 23.7, "static_permittivity_tensor": [[80.1, 0, 4.2], [0, 42.5, 0], [4.2, 0, 25.1]], "electronic_permittivity_tensor": [[5.8, 0, -0.37], [0, 6.72, 0], [-0.37, 0, 6.6]], "born_charges_e": [{"site": "Bi1", "mean": 5.05, "tensor": [[4.74, 0, -1.02], [0, 4.84, 0], [-0.23, 0, 5.57]]}, {"site": "Bi2", "mean": 4.42, "tensor": [[4.35, 0, 0.39], [0, 4.99, 0], [0.53, 0, 3.91]]}, {"site": "Au", "mean": 1.66, "tensor": [[-0.62, 0, -0.86], [0, 2.62, 0], [-0.98, 0, 2.99]]}, {"site": "O1", "mean": -2.82, "tensor": [[-2.34, 0, -0.13], [0, -3.09, 0], [-0.12, 0, -3.02]]}, {"site": "O2", "mean": -2.48, "tensor": [[-2.04, 0.23, 0.34], [0.17, -2.81, 0.38], [0.1, 0.22, -2.58]]}], "infrared_active_frequencies_cm-1": [23, 69, 83, 87, 109, 111, 218, 231, 273, 275, 345, 374, 440, 501, 587], "permittivity_that_each_adds": [16.6, 6.01, 7.53, 0.17, 3.33, 0.69, 1.83, 2.97, 1.32, 0.0, 0.63, 0.2, 1.01, 0.53, 0.06], "other_optical_frequencies_cm-1": [77, 90, 157, 184, 235, 243, 350, 386, 413, 523, 546, 602], "highest_polar_longitudinal_frequency_cm-1": 611}, "ground_state": {"method": "r²SCAN", "program": "dft", "energy_above_hull_meV_per_atom": 24, "magnetic_order": "none"}, "notes_on_the_results": {"notes": ["The least direct gap is only 1.47 eV in r²SCAN, whose gaps are usually too narrow, and spin–orbit coupling is left out, so the electronic permittivity and the figures that follow from it may be far off.", "Of the 42.9 that the ions add to the mean permittivity, 16.6 comes from the vibration at 23 cm⁻¹ (kinetic energy 91% Bi), 7.53 from that at 83 cm⁻¹ (45% Bi, 43% Au and 13% O) and 6.01 from that at 69 cm⁻¹ (63% Au and 29% Bi). The polar vibrations' mean frequency, weighted by what each adds and taken over inverse squares, is 35 cm⁻¹.", "The lowest optical vibration's kinetic energy is 91% Bi, and the highest one's 100% O.", "The structure's symmetry forbids piezoelectricity.", "The remaining notes are on the crystal's structure and ground state.", "The crystal's relaxation began in space group P-1 with 10 atoms in the primitive cell, and ended within 0.03 Å of the higher symmetry of space group P2/m."]}, "run_times": {"this_property": ["r²SCAN DFPT Γ-point phonons, permittivity and Born charges with their ground state (10 atoms, 144 k-points, further k-points of its own for the field's response): 69 s on 16 vCPUs (AMD EPYC).", "r²SCAN DFPT Γ-point phonons with their ground state (10 atoms, 600 k-points): 2.0 min on 16 vCPUs (AMD EPYC).", "Together these used 51 vCPU-minutes."]}}